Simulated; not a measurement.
{"formula": "Tl2TiCl5F", "space_group": "I4mm", "property": "effective masses", "method": {"name": "r²SCAN+rVV10 without spin–orbit coupling or phonons, as the bare bands' conductivity masses, averaged over each edge's carriers at 300 K", "program": "The DFT code and BoltzTraP2 26.3.1", "known_error": "In our tests against HSE06 with spin–orbit coupling, r²SCAN's mean masses were 8% off for the electrons of 12 semiconductors and 13% off for the holes of nine, which were mostly too light."}, "notes": ["A carrier's mass is the harmonic mean over directions.", "The distance to the next band is the least at one k-point, among the states within 0.1 eV of the edge.", "Coordinates of k are in the reciprocal axes of the conventional cell.", "The remaining notes are on the crystal's structure and ground state.", "The gap of a halide in r²SCAN+rVV10 is typically 25 to 35% too narrow, by our tests."], "structure": {"cell": {"a": 6.895, "c": 9.313}, "sites": [["Tl", "4b", 0, 0.5, 0], ["Ti", "2a", 0, 0, 0.2442], ["Cl", "2a", 0, 0, 0.4963], ["Cl", "8c", 0.2416, 0.2416, 0.2488], ["F", "2a", 0, 0, 0.0496]], "relaxed_in": "r²SCAN+rVV10", "starting_structure": "a calculated one from the Alexandria database"}, "values": {"electron_mass_mₑ": 2.2, "electron_masses_by_direction_mₑ": {"in the ab plane": 1.7, "along c": 5.2}, "electron_density_of_states_mass_mₑ": 2.4, "effective_density_of_conduction_states_at_300_K_per_cm3": 9.1e+19, "conduction_bottom_at": "Γ", "distance_to_the_next_conduction_band_eV": 0.33, "hole_mass_mₑ": 0.71, "hole_masses_by_direction_mₑ": {"in the ab plane": 0.89, "along c": 0.51}, "hole_density_of_states_mass_mₑ": 0.7, "effective_density_of_valence_states_at_300_K_per_cm3": 1.5e+19, "valence_top_at": "zone-boundary point k = (0, 0, 1)", "distance_to_the_next_valence_band_eV": 0.3}, "ground_state": {"method": "r²SCAN+rVV10", "program": "dft", "energy_above_hull_meV_per_atom": 14, "magnetic_order": "none"}, "run_times": {"this_property": ["r²SCAN+rVV10 single point with band energies, 2 runs (9 atoms, 75 k-points): 8 s (bands at 16 k-points) and 15 s (bands at 30 k-points) on 4 vCPUs (Intel Xeon).", "r²SCAN+rVV10 single point with band energies, 4 runs (9 atoms, 75 k-points): from 8 s (bands at 84 k-points) to 32 s (bands at 320 k-points) on 16 vCPUs, summing to 73 s.", "BoltzTraP2, band interpolation and Boltzmann transport (9 atoms, 6 bands, 237 irreducible k-points): 9 s on 4 vCPUs (Intel Xeon).", "Together these used 22 vCPU-minutes."]}}